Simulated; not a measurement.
{"material": "amorphous Si₉₁O₉ at 2.335 g/cm³", "nominal_atomic_percent": {"O": 9.0, "Si": 91.0}, "how_its_cells_were_made": "Learned potentials (NEPs) cooled 6 melts of about 100 atoms (starting temperature 2100 to 2700 K) at 3.7 to 19 K/ps, at the stated density. Of several coolings of each, the amorphous one of lowest energy was annealed by the learned potential PET-MAD. The amorphous ones were 3 from NEP89 and 3 from the NEP fitted to PBEsol. VASP, in r²SCAN+rVV10 without spin, then relaxed each glass's atoms at 0 K. Springs hindered gas molecules from forming while it was hot. The density is an input. So fast a quench leaves far more dangling bonds than a real film has, and the composition may really crystallise or unmix.", "cell": "Number 5 of 6. One cell's values scatter about the glass's.", "atoms_in_the_cell": {"O": 9, "Si": 91}, "structure": {"method": "A learned potential's quench, last relaxed in r²SCAN+rVV10 by our DFT code.", "cubic_cell_side_angstrom": 12.429, "positions_angstrom": {"O": [[4.19, 3.6, 7.54], [2.84, 7.83, 10.41], [7.0, 4.82, 0.17], [8.47, 5.72, 7.84], [6.34, 7.13, 11.45], [3.52, 6.03, 7.07], [3.66, 5.35, 9.59], [5.89, 5.53, 8.23], [1.45, 6.41, 8.63]], "Si": [[3.55, 2.37, 11.84], [0.44, 1.11, 4.75], [0.04, 11.35, 7.78], [4.42, 0.52, 6.47], [7.15, 8.48, 7.09], [6.69, 5.41, 5.02], [3.12, 11.44, 5.22], [10.68, 6.91, 4.36], [6.86, 8.69, 11.2], [1.24, 5.38, 11.76], [1.36, 2.42, 6.41], [3.45, 11.74, 2.95], [9.4, 9.16, 6.68], [8.97, 2.96, 10.12], [3.91, 10.22, 8.51], [4.34, 5.11, 8.12], [9.3, 8.76, 1.45], [0.04, 9.52, 9.32], [9.39, 4.79, 2.66], [7.24, 11.45, 9.0], [3.45, 8.02, 2.13], [6.67, 12.36, 6.88], [8.62, 4.67, 0.49], [6.12, 9.43, 9.05], [7.43, 7.56, 2.11], [10.37, 1.29, 9.32], [3.78, 9.49, 6.21], [9.24, 8.51, 11.55], [11.08, 8.07, 7.9], [5.59, 8.81, 2.78], [6.26, 0.32, 10.64], [3.68, 2.69, 6.23], [6.34, 6.3, 0.43], [0.18, 0.78, 0.97], [7.26, 11.27, 4.94], [11.64, 4.68, 2.08], [10.11, 11.27, 7.46], [10.41, 4.78, 9.88], [1.89, 6.33, 7.03], [7.61, 2.03, 6.96], [3.51, 0.2, 8.56], [1.84, 8.17, 5.68], [7.03, 6.18, 7.22], [0.64, 4.59, 5.95], [6.03, 10.01, 0.66], [8.42, 6.51, 3.88], [2.52, 6.81, 3.9], [9.43, 11.04, 1.96], [7.33, 11.74, 1.43], [2.29, 3.24, 2.6], [11.36, 11.23, 0.68], [9.91, 6.24, 11.64], [5.29, 1.64, 0.84], [11.47, 2.79, 0.61], [10.79, 4.95, 5.72], [2.39, 10.06, 1.58], [2.6, 10.98, 11.8], [7.4, 1.13, 0.03], [10.54, 1.27, 4.74], [9.23, 2.54, 12.38], [4.09, 3.37, 4.03], [1.26, 0.92, 8.21], [11.88, 6.35, 0.48], [0.1, 9.86, 2.23], [6.84, 2.58, 9.13], [1.66, 1.0, 2.75], [9.56, 3.33, 4.42], [11.71, 10.34, 4.41], [9.63, 11.53, 4.21], [0.19, 1.66, 10.05], [1.67, 0.74, 11.65], [10.85, 10.17, 10.98], [9.5, 11.58, 9.67], [0.86, 11.45, 5.62], [5.81, 2.11, 3.21], [11.36, 7.84, 2.19], [7.29, 3.13, 4.87], [2.37, 6.32, 9.98], [11.82, 8.42, 5.71], [2.87, 4.29, 0.57], [5.96, 9.29, 5.19], [4.62, 5.61, 3.79], [4.76, 11.78, 12.29], [9.84, 1.14, 6.99], [12.23, 3.74, 10.96], [4.68, 1.89, 9.84], [10.14, 5.83, 7.81], [2.34, 9.36, 10.02], [1.02, 4.9, 3.62], [4.32, 5.95, 1.42], [5.87, 12.22, 3.26]]}}, "density": {"method": "It's an input.", "g_per_cm3": 2.33}, "pressure": {"method": "The static pressure at that density, in r²SCAN+rVV10 by our DFT code.", "known_error": "It was within 1.5 GPa of VASP's in 19 films. It depends on the quench, and isn't a prediction of a deposited film's stress.", "gpa": 0.8}, "thermal_conductivity": {"method": "Calculated by the harmonic theory of Allen and Feldman, in r²SCAN+rVV10 without spin, by our plane-wave PAW DFT code. That relaxed the cell's atoms again at its volume, to 0.003 eV/Å, and found its force constants by perturbation theory, at 500 eV and the k-point (¼, ¼, ¼). They were interpolated to 4×4×4 wavevectors. The long-ranged forces of the Born charges are left out in this cell, where the filled and empty levels at that k-point, which may be a defect's, lie within 0.5 eV, and the levels there are smeared by 0.05 eV. A mode's diffusivity sums its couplings to the others by the heat flux, and we gave that sum's delta function a Gaussian's standard deviation of 1.1 meV, which is four spacings of the lower half of the modes. The modes have Bose–Einstein statistics, and the structure is frozen at every temperature. Anharmonicity, the long free paths of sound waves, any electrons' heat and a film's interfaces are left out.", "known_error": "It failed its check, and can read far too low. For 17 films of silicon nitride, silicon and carbon at room temperature, it gave a median 0.7 of the measured value, and 0.4 to 1.0 for eight in ten. It told them apart no better than one constant does. Hydrogenated silicon came out at a third of the measured value, and a bulk diamond-like carbon at under a tenth. Three carbon films read 0.8 to 1.5 at room temperature, and 0.4 to 0.9 at 100 K.", "cautions": ["Some of these results are doubtful; see the notes after them."], "at_300_k_w_per_m_k": 0.739, "along_x_y_and_z_at_300_k_w_per_m_k": [0.826, 0.696, 0.697], "by_temperature_w_per_m_k": {"100 K": 0.448, "150 K": 0.587, "200 K": 0.665, "250 K": 0.711, "300 K": 0.739, "400 K": 0.771, "500 K": 0.787, "600 K": 0.796}, "notes_on_the_results": {"cautions": ["In this cell, halving or doubling the Gaussian changes the value at 100 K by 14%."]}}, "run_times": ["r²SCAN+rVV10 relaxation, perturbation theory and Allen–Feldman sums in our DFT code (100 atoms): 1,488 s on 16 vCPUs (AMD EPYC)."]}